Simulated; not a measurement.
{"formula": "K2HfF6", "space_group": "C2/c", "property": "Seebeck coefficient against doping and temperature", "of": {"carriers": "electrons"}, "method": {"name": "Boltzmann equation at a constant relaxation time, on r²SCAN's bands with spin–orbit coupling", "program": "The DFT code and BoltzTraP2 26.3.1", "known_error": "In our only tests with gaps over 1 eV in r²SCAN, on three oxides and TiCoSb, whose gaps reach 2.2 eV, it fell short of all 14 measured coefficients, typically by a third."}, "notes": ["BoltzTraP2 interpolated the bands from 53 k-points that symmetry leaves distinct, and misses further points near the edges by about 1 meV.", "Each mass is that of one parabolic band with as many electrons and the same conductivity or Seebeck coefficient.", "While one sign of carrier conducts, the coefficient depends on how the relaxation time changes with energy, and not on its length. The second set of values has scattering in proportion to the density of states, which in doped crystals missed measurements by more, nearly always falling short, and sometimes had the wrong sign.", "Doping only moves the Fermi level in the static crystal's bands, which is crude at 10²¹ per cm³. Phonon drag and polarons are left out, and whether the crystal can be so doped or so heated isn't calculated.", "The remaining notes are on the crystal's structure and ground state.", "The gap of a halide in r²SCAN is typically 25 to 35% too narrow, by our tests."], "caution": "Some of these results are doubtful; see the notes after them.", "structure": {"cell": {"a": 6.552, "b": 11.387, "c": 6.87, "beta": 90.95}, "sites": [["K", "8f", 0.021, 0.1561, 0.0024], ["Hf", "4e", 0, 0.4516, 0.25], ["F", "8f", 0.0337, 0.4011, 0.954], ["F", "8f", 0.1899, 0.3062, 0.2766], ["F", "8f", 0.2095, 0.0132, 0.2801]], "relaxed_in": "r²SCAN", "starting_structure": "a calculated one from the Materials Project"}, "values": {"net_doping_per_cm3": [1e+18, 1e+19, 1e+20, 1e+21], "seebeck_coefficient_microvolt_per_K": {"300 K": [-712, -514, -320, -149], "600 K": [-784, -585, -387, -190], "900 K": [-802, -604, -405, -204]}, "seebeck_coefficient_with_scattering_by_density_of_states_microvolt_per_K": {"300 K": [-629, -431, -241, -111], "600 K": [-755, -557, -361, -179], "900 K": [-791, -593, -395, -198]}, "seebeck_coefficient_by_axis_microvolt_per_K": {"best conducting": {"300 K": [-736, -538, -344, -168], "600 K": [-797, -599, -401, -200], "900 K": [-810, -612, -413, -210]}, "second": {"300 K": [-646, -448, -250, -56], "600 K": [-702, -503, -304, -98], "900 K": [-728, -530, -331, -125]}, "third": {"300 K": [-638, -440, -243, -45], "600 K": [-695, -497, -298, -91], "900 K": [-725, -527, -328, -122]}}, "conductivity_over_relaxation_time_1e18_per_ohm_m_s": {"300 K": [0.0043, 0.043, 0.42, 3.4], "600 K": [0.003, 0.03, 0.3, 2.8], "900 K": [0.0024, 0.024, 0.24, 2.3]}, "conductivity_over_relaxation_time_by_axis_1e18_per_ohm_m_s": {"best conducting": {"300 K": [0.0095, 0.095, 0.93, 8.6], "600 K": [0.0079, 0.079, 0.78, 7.5], "900 K": [0.0066, 0.066, 0.66, 6.3]}, "second": {"300 K": [0.0018, 0.018, 0.16, 0.87], "600 K": [0.00067, 0.0067, 0.064, 0.45], "900 K": [0.00037, 0.0037, 0.036, 0.27]}, "third": {"300 K": [0.0016, 0.016, 0.15, 0.77], "600 K": [0.00059, 0.0059, 0.056, 0.38], "900 K": [0.00032, 0.0032, 0.031, 0.23]}}, "fermi_level_above_the_conduction_band_bottom_eV": {"300 K": [-0.15, -0.09, -0.03, 0.04], "600 K": [-0.36, -0.24, -0.12, 0.01], "900 K": [-0.59, -0.41, -0.23, -0.04]}, "conductivity_mass_in_electron_masses": {"300 K": [6.6, 6.6, 6.8, 8.3], "600 K": [9.2, 9.3, 9.3, 10], "900 K": [12, 12, 12, 12]}, "seebeck_mass_in_electron_masses": {"300 K": [5.4, 5.4, 5.5, 6.0], "600 K": [4.7, 4.7, 4.7, 4.4], "900 K": [3.6, 3.6, 3.6, 3.3]}, "highest_power_factor_over_relaxation_time_1e10_W_per_m_K2_s": {"300 K": 7.6, "600 K": 10, "900 K": 9.4}, "doping_at_that_power_factor_per_cm3": {"300 K": 9e+20, "600 K": 1e+21, "900 K": 1e+21}, "seebeck_coefficient_at_that_power_factor_microvolt_per_K": {"300 K": -156, "600 K": -190, "900 K": -204}, "gap_of_these_bands_eV": 7.17}, "ground_state": {"method": "r²SCAN", "program": "dft", "energy_above_hull_meV_per_atom": 0, "magnetic_order": "none"}, "notes_on_the_results": {"notes": ["The electrons are so heavy that they may hop rather than move in bands, which the calculation assumes.", "The bands have a gap of 7.17 eV, against a gap of 7.18 eV without spin–orbit coupling.", "Within 0.3 eV of their bottom, the conduction bands have minima at Γ (one valley) and at the zone-boundary point k = (0, 1, 0.5) (one valley, 0.24 eV higher). Here k is in the reciprocal axes of the conventional cell. Valleys with a barrier of under 15 meV between them count as one.", "The values without an axis are for grains of all orientations side by side. In so low a symmetry the axes are the conductivity's principal ones, which are found anew at each doping and temperature. It can conduct under 5% as well along the second and along the third as it does at best, so the coefficient there is of little use.", "The highest power factor is sought among the dopings of 10¹⁷ to 10²¹ per cm³ that give the coefficient the carriers' own sign, and leave the Fermi level within 0.5 eV of the gap. At 600 and 900 K it is still rising at one of those limits."]}, "run_times": {"this_property": ["r²SCAN+SOC single point with band energies, 2 runs (18 atoms, 36 k-points): 28 s (bands at 48 k-points) and 28 s (bands at 45 k-points) on 16 vCPUs (AMD EPYC).", "BoltzTraP2, band interpolation and Boltzmann transport (18 atoms, 18 bands, 53 irreducible k-points): 8 s on 4 vCPUs (AMD EPYC).", "BoltzTraP2, band interpolation and search for valleys (18 atoms, 18 bands, 53 irreducible k-points): 3 s on 4 vCPUs (AMD EPYC).", "Together these used 16 vCPU-minutes."]}}